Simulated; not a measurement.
{"formula": "Y3ScMg", "space_group": "C2/m", "property": "altermagnetism and spin splitting", "method": {"name": "r²SCAN", "program": "dft", "known_error": "Its classing of a given order agreed with a second analysis for all 137 antiferromagnets in our tests, so it is as sure as the calculated order and structure."}, "notes": ["The remaining notes are on the crystal's structure and ground state.", "r²SCAN can give a metal moments that are too large, or that the real one lacks, and can choose the wrong order."], "structure": {"cell": {"a": 12.807, "b": 3.549, "c": 14.023, "beta": 110.61}, "sites": [["Y", "4i", 0.0118, 0, 0.3833], ["Y", "4i", 0.1211, 0, 0.9773], ["Y", "4i", 0.3856, 0, 0.794], ["Sc", "4i", 0.2906, 0, 0.4214], ["Mg", "4i", 0.3316, 0, 0.2017]], "relaxed_in": "r²SCAN", "starting_structure": "a calculated one from the Alexandria database"}, "values": {"is_altermagnet": false, "largest_spin_moment_within_a_sphere_μB": 0.38}, "ground_state": {"method": "r²SCAN", "program": "dft", "energy_above_hull_meV_per_atom": 60, "magnetic_order": "antiferromagnetic"}, "notes_on_the_results": {"notes": ["In the calculated order, spins are opposed in all of the Sc–Sc pairs at 3.27 Å and in none of the Y2–Y2 pairs at 3.38 Å. An element's sites are numbered as they come in the structure. The real crystal's pattern can be another.", "It isn't an altermagnet, since a translation takes one spin's atoms to the other's, which makes the two spins' bands the same at every k-point. None of the orders that were searched is one."]}}